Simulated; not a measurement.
{"formula": "ScPTe", "space_group": "Pmmn", "property": "plasma frequency and Fermi velocity", "method": {"name": "r²SCAN+rVV10", "program": "The DFT code and BoltzTraP2 26.3.1", "known_error": "In our tests on 28 metals, its plasma frequencies missed the measured ones by 13% in the median and were mostly too high, most of all in the magnets Fe and FeSn, at 1.7 and 2.6 times the measured."}, "notes": ["BoltzTraP2 interpolated the bands from 8289 irreducible k-points. The sums over the Fermi surface are at 300 K, without spin–orbit coupling. The plasma frequency is Drude's, unscreened. All electrons are taken to have one mean free path λ, which isn't calculated. Correlations that make electrons heavier are left out."], "caution": "The crystal's structure or ground state is in some doubt; see the notes after the results.", "values": {"plasma_frequency_eV": 5.14, "rms_fermi_velocity_1e5_m_per_s": 8.19, "resistivity_times_mean_free_path_1e-16_ohm_m2": 17.8, "lowest_plasma_frequency_eV": 0.73, "highest_plasma_frequency_eV": 6.51, "resistivity_times_mean_free_path_along_best_axis_1e-16_ohm_m2": 9.6, "resistivity_times_mean_free_path_along_worst_axis_1e-16_ohm_m2": 450}, "structure": {"origin_choice": 2, "cell": {"a": 3.539, "b": 3.722, "c": 10.261}, "sites": [["Sc", "2a", 0.25, 0.25, 0.2006], ["P", "2b", 0.25, 0.75, 0.0008], ["Te", "2a", 0.25, 0.25, 0.6578]], "relaxed_in": "r²SCAN+rVV10", "starting_structure": "a calculated one from the Alexandria database"}, "ground_state": {"method": "r²SCAN+rVV10", "program": "dft", "energy_above_hull_meV_per_atom": 78, "magnetic_order": "none"}, "notes_on_the_results": {"notes": ["The plasma frequency is 6.51 eV along a, 6.03 along b and 0.73 along c, with a root mean square of 5.14. On their own k-mesh, these sums have 0.34 states per eV and atom at the Fermi level.", "The resistivity times λ is 9.60 × 10⁻¹⁶ Ω m² along a, 16.2 along b and 450 along c, with a harmonic mean of 17.8.", "The remaining notes are on the crystal's structure and ground state.", "The crystal's relaxation began in space group P2_1/m with 6 atoms in the primitive cell, and ended within 0.03 Å of the higher symmetry of space group Pmmn.", "Started from a learned potential's guess instead, DFT relaxes the crystal into another form, with space group P2_1/m and 22.49 Å³ per atom, which is 13 meV per atom lower, and which the energy above the hull doesn't count."]}, "run_times": {"this_property": ["r²SCAN+rVV10 single point with band energies, 12 runs (6 atoms, 324 k-points): from 7 s (bands at 154 k-points) to 25 s (bands at 2,763 k-points) on 16 vCPUs (AMD EPYC), summing to 2.8 min.", "BoltzTraP2, band interpolation and Boltzmann transport, 4 runs (6 atoms, 5 bands): from 8 s (154 irreducible k-points) to 50 s (2,930 irreducible k-points) on 4 vCPUs (AMD EPYC), summing to 82 s.", "BoltzTraP2, band interpolation and Boltzmann transport (6 atoms, 5 bands, 8,289 irreducible k-points): 3.2 min on 32 vCPUs (AMD EPYC).", "Together these used 2.5 vCPU-hours."]}}